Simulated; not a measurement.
{"formula": "CaIr4As12", "space_group": "Im-3", "property": "optical response and colour of a metal", "method": {"name": "r²SCAN", "program": "dft", "known_error": "In our tests on 21 metals, its reflectance near 633 nm missed the measured one by 4 percentage points in the median, but by 19 to 28 in copper, TiN and AuAl₂, and in an earlier test by 38 in VN."}, "notes": ["The spectrum is that of independent particles, without local fields or spin–orbit coupling. The free electrons' damping isn't calculated, but taken as 0.1 eV. The transitions between bands are smeared by 0.1 eV, and their lifetimes, which would smooth peaks and dips, are left out.", "A reflectance is a flat surface's at normal incidence, and the colour is that of its mirror reflection in daylight. They and ε are means over polarisations. The film is free-standing and has that mean ε, and the sunlight is AM1.5G. The sphere is far smaller than the wavelength, and a value for a range is a mean over photon energy.", "The lowest plasmon is taken as the first energy at which ε₁ rises through zero with an ε₂ under 2, or under 5 if that zero is sharp. The strongest peak of energy loss can lie far higher. Over 8 eV ε₁ often grazes zero, so the plasmon can be many eV wide, and another zero could have counted. Its energy hasn't been tested against measurement."], "values": {"unscreened_plasma_energy_of_free_electrons_eV": 1.8, "lowest_plasmon_eV": 19.74, "interband_onset_eV": null, "reflectance_percent": {"450 nm": 47, "550 nm": 48, "633 nm": 43, "650 nm": 42}, "permittivity_at_633_nm": {"ε1": 23, "ε2": 5.0}, "interband_ε2": {"0.5 eV": 33, "0.75 eV": 17, "1 eV": 4.1, "1.25 eV": 5.2, "1.5 eV": 3.2, "2 eV": 6.1, "3 eV": 19, "5 eV": 14}, "colour_CIELAB": {"L*": 74, "a*": -3, "b*": 0, "C*": 3}, "sunlight_absorbed_by_an_opaque_piece_percent": 58, "daylight_through_a_10_nm_film_percent": 24, "absorption_of_a_small_sphere_in_water_um2_per_um3": {"400 to 700 nm": 4.8, "700 to 1350 nm": 2.7}, "mean_interband_ε2_from_800_to_2500_nm": 10}, "structure": {"cell": {"a": 8.6}, "sites": [["Ca", "2a", 0, 0, 0], ["Ir", "8c", 0.25, 0.25, 0.25], ["As", "24g", 0, 0.1449, 0.3452]], "relaxed_in": "r²SCAN", "starting_structure": "a calculated one from the Alexandria database"}, "ground_state": {"method": "r²SCAN", "program": "dft", "energy_above_hull_meV_per_atom": 76, "magnetic_order": "none"}, "notes_on_the_results": {"notes": ["The mean ε₁ first rises through zero at 0.89 eV, but with an ε₂ of 7.5 that is too damped to count as a plasmon. The lowest zero that is sharp, or has little loss, is the plasmon at 19.74 eV.", "Up to 8 eV, the mean ε₂ of the transitions between bands has a local peak of 26 at 3.4 eV. It is already over 1 at 0.3 eV, the lowest energy that is looked at, so no onset is given. A clear window, in which it stays under 1 just above the plasmon, is looked for only where the plasmon lies under 5 eV.", "Between 0.5 and 5 eV, a small sphere of it in water absorbs with its most prominent peak at 0.88 eV, where its cross-section for each volume is 10 μm² per μm³ and ε is −0.43 + 7.8i. By 5 eV that cross-section has risen further, to 38. The sphere's plasmon needs ε₁ near −3.5 and a small ε₂."]}, "run_times": {"this_property": ["r²SCAN single point with independent-particle optics (17 atoms, 6×6×6 k-mesh, 252 bands, k·p interpolation between the k-points): 2.4 min on 4 vCPUs (Intel Xeon)."]}}